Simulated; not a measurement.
{"material": "amorphous B₆₅C₂₅H₁₀ at 1.639 g/cm³", "family": "covalent amorphous films", "design": {"base": "B", "second": "H", "second_percent": 10, "third": "C", "third_percent": 25, "fourth": null, "fourth_percent": 0, "packing": 64}, "nominal_atomic_percent": {"B": 65.0, "C": 25.0, "H": 10.0}, "method": "One cell of this glass, which learned potentials quenched from the melt and DFT then relaxed. One cell's values scatter about the glass's. Springs hindered gas molecules from forming while it was hot, and where there is Si they also hinder any O from bonding to C or H. The density is an input. So fast a quench leaves far more dangling bonds than a real film has, and the composition may really crystallise or unmix. VASP then calculated the cells in r²SCAN+rVV10 at one k-point, without spin. A cell counts as relaxed if no force is over 0.15 eV/Å. A learned potential proposes how the ions follow a strain or a field, and directions in which it slides are pinned. That can leave one cell's modulus a fifth too high. The moduli are Voigt's averages, an upper bound. Neighbours are counted within 0.4 Å of the sum of their covalent radii but not across four-membered rings, and their means are over the atoms other than hydrogen. The mean bond length averages each kind of bond's median, and leaves out bonds to hydrogen. The formation energy is from the elements' crystals and molecules, whose runs had their own cutoff and k-meshes, with no correction. The electrons' responses are plain r²SCAN's. The spectrum is of independent electrons on a finer mesh, with the empty bands raised by HSE06's shift. The index is at 633 nm, from ε∞ in a finite field, with that spectrum's dispersion. A defect's absorption can pull a cell's index below √ε∞.", "check_against_measurements": {"summary": "Against measurements on deposited films, at their measured densities, this method's mean error, and its root-mean-square error in a change, were: Young's modulus 15% high and 31% (9 cases, and 4 with no value); index 31% high and 76% (10 cases, and 7 with no value); dielectric constant κ 4% low and 23% (13 cases, and 1 with no value). Over amorphous materials of all sorts, they were 1% high and 2% for 50 bond lengths, and 1% high and 13% for 53 coordination numbers. The index did no better than predicting no change. No formation energy or thermal conductivity was compared.", "properties": {"Young's modulus": {"bar": "missed, with an error in a change of 31%, against a bar of 22% and 143% for predicting no change", "least_change_taken_as_resolved": "37%"}, "dielectric constant κ": {"bar": "missed, with an error in a change of 23%, against a bar of 15% and 40% for predicting no change", "least_change_taken_as_resolved": "27%"}, "mean bond length": {"bar": "missed, with an error in a change of 2.7% among films, against a bar of 2% and 22% for predicting no change", "least_change_taken_as_resolved": "4%"}, "mean coordination number": {"bar": "missed, with an error in a change of 13% (15% among films), against a bar of 10% and 69% for predicting no change", "least_change_taken_as_resolved": "17%"}}, "failed": {"refractive index": "an error in a change of 76%, against a bar of 3.5% and 18% for predicting no change"}}, "atoms_in_the_cell": {"B": 71, "C": 28, "H": 11}, "density_g_per_cm3": 1.639, "youngs_modulus_gpa": 165.205, "mean_coordination": 4.778, "mean_bond_length_angstrom": 1.719, "formation_energy_ev_per_atom": 0.29, "pressure_gpa": -4.88, "bulk_modulus_gpa": 88.199, "shear_modulus_gpa": 69.541, "failures": [], "structure_from_the_learned_potential": {"cubic_cell_side_angstrom": 10.414, "positions_angstrom": {"B": [[5.042, 3.339, 9.719], [0.816, 7.335, 3.42], [3.267, 6.781, 2.021], [3.608, 1.656, 0.435], [2.289, 0.916, 4.261], [3.87, 1.148, 9.151], [1.978, 7.044, 0.795], [1.854, 2.489, 4.912], [9.056, 8.668, 5.07], [1.772, 10.232, 10.108], [3.961, 8.643, 10.065], [9.089, 5.659, 7.277], [5.275, 4.991, 8.583], [2.03, 9.899, 1.494], [0.546, 5.711, 7.522], [1.477, 8.026, 6.601], [10.267, 8.896, 3.589], [1.663, 6.924, 4.947], [1.306, 9.927, 4.418], [5.836, 4.344, 7.011], [4.218, 8.356, 3.786], [2.776, 1.375, 5.941], [10.127, 10.02, 5.427], [2.449, 2.245, 3.234], [0.653, 1.576, 6.936], [2.303, 5.24, 2.455], [10.18, 4.206, 7.161], [7.024, 4.351, 8.342], [4.81, 6.281, 5.841], [1.279, 3.665, 1.137], [4.589, 0.004, 0.182], [4.572, 2.369, 4.12], [3.26, 3.066, 5.747], [1.616, 4.124, 7.291], [6.171, 4.62, 4.259], [1.051, 9.481, 2.747], [4.613, 3.933, 2.032], [3.482, 6.182, 0.373], [4.297, 3.729, 7.887], [2.191, 1.507, 9.676], [1.591, 3.75, 2.866], [3.657, 9.205, 1.313], [2.328, 8.628, 5.152], [3.427, 6.645, 7.524], [1.358, 2.965, 9.164], [5.888, 6.583, 9.399], [5.394, 2.429, 7.09], [3.896, 0.48, 4.853], [1.066, 2.289, 2.074], [7.734, 5.809, 5.949], [0.954, 5.364, 5.756], [2.418, 4.094, 4.345], [10.225, 8.716, 6.607], [4.092, 9.854, 8.793], [3.502, 0.507, 1.756], [8.9, 7.019, 5.536], [10.064, 4.517, 4.948], [1.314, 9.68, 6.158], [3.139, 4.31, 0.416], [0.093, 6.875, 6.321], [0.655, 3.443, 4.299], [1.886, 5.723, 9.899], [8.091, 3.037, 6.38], [4.43, 7.919, 5.453], [8.833, 9.718, 3.928], [2.257, 8.65, 0.271], [2.019, 1.186, 1.01], [10.269, 6.296, 4.662], [2.517, 0.218, 8.429], [2.618, 8.865, 8.951], [8.689, 5.426, 4.509]], "C": [[5.177, 3.642, 3.495], [7.345, 6.754, 8.889], [4.544, 7.1, 9.948], [2.182, 7.615, 7.963], [4.445, 1.914, 5.731], [4.198, 3.132, 0.661], [1.632, 6.648, 2.281], [6.832, 3.142, 7.188], [3.669, 1.183, 3.287], [4.213, 8.045, 2.343], [8.632, 1.669, 5.897], [1.57, 4.196, 10.207], [3.964, 9.252, 5.015], [6.253, 4.297, 9.677], [2.421, 5.567, 5.16], [3.719, 5.244, 1.699], [4.697, 2.334, 8.521], [1.862, 0.541, 7.005], [1.557, 6.37, 8.54], [3.163, 4.176, 6.903], [8.847, 4.43, 6.069], [3.419, 5.576, 6.28], [4.538, 6.412, 8.557], [0.611, 2.984, 7.742], [7.54, 5.025, 3.483], [6.139, 5.382, 5.777], [9.833, 1.072, 6.045], [7.918, 5.671, 8.279]], "H": [[9.717, 8.897, 7.668], [8.272, 0.187, 3.391], [10.405, 1.862, 2.395], [4.926, 9.621, 7.967], [7.863, 1.065, 5.413], [5.768, 0.105, 0.35], [7.837, 4.301, 2.725], [5.23, 7.759, 2.038], [7.272, 5.947, 2.941], [6.678, 4.724, 0.164], [7.794, 7.742, 8.818]]}}, "structure_relaxed_by_dft": {"cubic_cell_side_angstrom": 10.414, "positions_angstrom": {"B": [[5.13, 3.257, 9.796], [0.744, 7.213, 3.299], [3.183, 6.745, 1.951], [3.653, 1.605, 0.457], [2.339, 0.892, 4.289], [3.915, 1.157, 9.173], [1.939, 7.054, 0.66], [1.961, 2.539, 4.797], [9.104, 8.699, 4.952], [1.798, 10.248, 10.08], [3.989, 8.734, 10.098], [9.099, 5.771, 7.236], [5.113, 4.959, 8.873], [1.983, 9.918, 1.436], [0.425, 5.857, 7.467], [1.446, 8.047, 6.546], [10.332, 8.832, 3.562], [1.815, 6.947, 4.85], [1.344, 9.935, 4.339], [5.893, 4.224, 6.929], [3.517, 8.509, 3.866], [2.826, 1.351, 5.947], [10.152, 10.066, 5.387], [2.423, 2.072, 3.106], [0.629, 1.574, 6.911], [2.19, 5.124, 2.274], [10.362, 4.308, 6.983], [7.177, 4.286, 8.478], [4.83, 6.271, 5.983], [1.315, 3.736, 1.182], [4.616, 0.013, 0.196], [4.537, 2.403, 4.188], [3.267, 3.039, 5.762], [1.859, 3.717, 7.216], [6.032, 4.678, 4.33], [0.939, 9.499, 2.627], [4.522, 3.996, 2.036], [3.553, 6.266, 0.238], [4.477, 3.754, 7.835], [2.225, 1.519, 9.689], [1.696, 3.639, 2.96], [3.612, 9.19, 1.357], [2.329, 8.632, 5.127], [3.139, 6.494, 7.795], [1.409, 2.969, 9.168], [5.865, 6.583, 9.495], [5.457, 2.471, 7.147], [3.991, 0.482, 4.854], [1.045, 2.294, 1.955], [7.76, 5.836, 5.934], [0.984, 5.362, 5.787], [3.081, 4.192, 4.265], [10.198, 8.738, 6.495], [4.115, 9.877, 8.786], [3.537, 0.47, 1.773], [8.895, 7.022, 5.403], [10.128, 4.494, 4.986], [1.33, 9.718, 6.095], [3.183, 4.182, 0.494], [0.085, 6.914, 6.225], [0.678, 3.443, 4.275], [1.792, 5.774, 9.818], [8.179, 3.096, 6.421], [4.577, 8.0, 5.655], [8.821, 9.718, 3.805], [2.272, 8.664, 0.252], [2.033, 1.17, 1.008], [10.303, 6.233, 4.6], [2.521, 0.244, 8.424], [2.604, 8.925, 8.951], [8.68, 5.321, 4.503]], "C": [[4.783, 3.872, 3.634], [7.23, 6.763, 8.798], [4.648, 7.272, 10.058], [2.077, 7.728, 7.968], [4.503, 1.906, 5.767], [4.258, 3.068, 0.725], [1.516, 6.536, 2.124], [7.007, 3.197, 7.357], [3.729, 1.168, 3.292], [3.945, 8.021, 2.498], [8.647, 1.748, 5.83], [1.693, 4.212, 10.174], [4.101, 9.252, 5.114], [6.26, 4.384, 9.761], [2.479, 5.567, 5.227], [3.72, 5.272, 1.547], [4.847, 2.298, 8.604], [1.866, 0.56, 6.981], [1.463, 6.442, 8.475], [3.259, 4.149, 6.945], [8.865, 4.464, 6.05], [3.426, 5.62, 6.449], [4.178, 6.247, 8.974], [0.648, 2.975, 7.711], [7.451, 4.855, 3.548], [6.143, 5.39, 5.826], [9.844, 1.113, 5.961], [7.938, 5.697, 8.299]], "H": [[9.675, 8.876, 7.563], [8.367, 0.172, 3.145], [10.388, 1.897, 2.347], [4.914, 9.621, 7.931], [7.865, 1.208, 5.274], [5.794, 0.103, 0.368], [7.685, 4.013, 2.881], [5.034, 7.866, 2.536], [7.243, 5.703, 2.864], [6.656, 4.768, 0.285], [7.578, 7.778, 8.59]]}}, "run_times": ["melt and quenches on learned NEPs in LAMMPS, and an anneal on PET-MAD-S 1.6, 6 runs (109 to 110 atoms): 2,953 to 3,352 s each on 4 vCPUs (Intel Xeon).", "r²SCAN+rVV10 relaxation in VASP, 6 runs (109 to 110 atoms): 1,180 to 1,586 s each on 16 vCPUs (AMD EPYC, Intel Xeon).", "r²SCAN response to a field in VASP, with no result, 3 runs: 3,378 to 11,169 s each on 16 vCPUs (AMD EPYC).", "r²SCAN+rVV10 elastic constants in VASP, 6 runs (109 to 110 atoms): 733 to 2,104 s each on 16 vCPUs (AMD EPYC, Intel Xeon).", "HSE06 levels in VASP, 4 runs (109 to 110 atoms): 79 to 123 s each on 16 vCPUs (AMD EPYC).", "r²SCAN optical spectrum in VASP, 4 runs (109 to 110 atoms): 219 to 485 s each on 16 vCPUs (AMD EPYC, Intel Xeon).", "r²SCAN response to a field in VASP (110 atoms): 1,431 s on 16 vCPUs (Intel Xeon).", "a step, with no result: 289 s on 16 vCPUs (Intel Xeon)."]}